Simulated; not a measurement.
{"material": "amorphous Zr₆₉Al₁₉Ti₁₂ oxide", "family": "amorphous high-κ oxides", "design": {"base": "Zr", "second": "Ti", "second_percent": 12, "third": "Al", "third_percent": 19, "fourth": null, "fourth_percent": 0, "nitrogen": 0}, "nominal_atomic_percent": {"Al": 6.54, "O": 65.58, "Ti": 4.13, "Zr": 23.75}, "method": "The learned potential PET-MAD-S 1.6 cooled 6 melts of about 99 atoms (starting temperature 3500 to 3900 K) at 78 to 86 K/ps, with its pressure corrected to DFT's, to 45% of their starting temperature, and then to 300 K in a few ps. r²SCAN+rVV10 then relaxed each glass's atoms and volume at 0 K. Springs kept the hot anions from pairing. So fast a quench leaves more disorder than a real glass has, and the composition may really crystallise or unmix. VASP then calculated the cells in r²SCAN+rVV10 at one k-point, without spin. A cell counts as relaxed if no force is over 0.15 eV/Å. A learned potential proposes how the ions follow a strain or a field, and directions in which it slides are pinned. That can leave one cell's modulus a fifth too high. The moduli are Voigt's averages, an upper bound. Neighbours are counted within 1.32 times the cation's usual distance to its three nearest anions, and their means are over the cations. The mean bond length averages each kind of bond's median. The formation energy is from the elements' crystals and molecules, whose runs had their own cutoff and k-meshes, with no correction. The electrons' responses are plain r²SCAN's. The spectrum is of independent electrons on a finer mesh, with the empty bands raised by HSE06's shift. Tauc's line is fitted where α is 30,000 to 200,000 per cm, and no gap is given where it ends well below the cells' lowest transitions. The index is at 633 nm, from ε∞ in a finite field, with that spectrum's dispersion.", "check_against_measurements": {"summary": "Against measurements on dense films and bulk glasses of oxides and oxynitrides, this method's mean error, and its root-mean-square error in a change, were: density 1% low and 5% (45 cases); Young's modulus 18% low and 21% (29 cases); index 1% high and 3% (34 cases); dielectric constant κ 3% low and 37% (76 cases); Tauc gap 13% low and 23% (31 cases, and 1 with no value). Over amorphous materials of all sorts, they were 1% high and 2% for 50 bond lengths, and 1% high and 13% for 53 coordination numbers. No formation energy or thermal conductivity was compared.", "properties": {"density": {"bar": "met", "least_change_taken_as_resolved": "12%"}, "Young's modulus": {"bar": "missed, with an error in a change of 21% (23% among films), against a bar of 11% and 64% for predicting no change", "least_change_taken_as_resolved": "26%"}, "refractive index": {"bar": "missed, with an error in a change of 4.1% among films, against a bar of 3.5% and 19% for predicting no change", "least_change_taken_as_resolved": "7%"}, "dielectric constant κ": {"bar": "missed, with an error in a change of 37% (45% among films), against a bar of 15% and 90% for predicting no change", "least_change_taken_as_resolved": "57%"}, "Tauc gap": {"bar": "missed, with an error in a change of 23%, against a bar of 9% and 39% for predicting no change", "least_change_taken_as_resolved": "26%"}, "mean bond length": {"bar": "missed, with an error in a change of 2.7% among films, against a bar of 2% and 22% for predicting no change", "least_change_taken_as_resolved": "4%"}, "mean coordination number": {"bar": "missed, with an error in a change of 13% (15% among films), against a bar of 10% and 69% for predicting no change", "least_change_taken_as_resolved": "17%"}}}, "known_limit": "In the comparison with measurements, five of nine films with much La or Zr had a calculated κ of 1.6 to 1.8 times the measured one, though two of LaLuO₃ had a third too little. So a rise in κ that comes from adding either may not be real.", "density_g_per_cm3": {"mean": 5.021, "standard_error": 0.066, "cells": 6}, "youngs_modulus_gpa": {"mean": 145.836, "standard_error": 5.903, "cells": 6}, "refractive_index": {"mean": 2.137, "standard_error": 0.014, "cells": 4}, "static_dielectric_constant": {"mean": 20.833, "standard_error": 0.769, "cells": 4}, "tauc_gap_ev": {"mean": 4.433, "standard_error": 0.102, "cells": 4}, "mean_coordination": {"mean": 6.107, "standard_error": 0.098, "cells": 6}, "mean_bond_length_angstrom": {"mean": 2.066, "standard_error": 0.006, "cells": 6}, "formation_energy_ev_per_atom": {"mean": -3.543, "standard_error": 0.008, "cells": 6}, "reuss_lower_bound_on_youngs_modulus_gpa": 134.289, "neighbours": {"Al": {"O": {"number": 4.579, "median_distance_angstrom": 1.804}}, "O": {"Al": {"number": 0.445, "median_distance_angstrom": 1.804}, "Ti": {"number": 0.363, "median_distance_angstrom": 1.923}, "Zr": {"number": 2.394, "median_distance_angstrom": 2.136}}, "Ti": {"O": {"number": 5.68, "median_distance_angstrom": 1.923}}, "Zr": {"O": {"number": 6.592, "median_distance_angstrom": 2.136}}}, "spectrum": {"note": "Near and below the gap it includes the defect states that so fast a quench leaves.", "photon_energy_ev": [3.4, 3.9, 4.4, 4.9, 5.4, 5.9, 6.4, 6.9, 7.4], "epsilon_2": [0.0, 0.0, 0.037, 0.213, 0.832, 1.632, 2.727, 3.974, 4.944]}, "notes_on_the_results": {"remarks": ["HSE06's highest filled and lowest empty levels at Γ, which may be a defect's, lie 4.68, 4.45, 4.66, 4.08 eV apart in the cells. It puts the six levels on each side of the gap 1.23 eV further apart, on average, than r²SCAN does.", "Tauc's line is fitted to the cells' mean r²SCAN spectrum of independent electrons, raised by that much, where α is 30,000 to 200,000 cm⁻¹. α first reaches 10,000 cm⁻¹ at 4.75 eV and 100,000 cm⁻¹ at 5.50 eV.", "The cells' own indices are 2.176, 2.128, 2.108, 2.137, and those cells' mean density is 4.960 g/cm³."]}, "run_times": ["melt and quench on the learned potential PET-MAD-S 1.6 (with VASP's single points, to correct its pressure), 6 runs (96 to 104 atoms): 4,837 to 7,237 s each on 4 vCPUs (AMD EPYC, Intel Xeon).", "r²SCAN+rVV10 relaxation in VASP, 6 runs (96 to 104 atoms): 248 to 662 s each on 16 vCPUs (AMD EPYC, Intel Xeon).", "r²SCAN response to a field in VASP, 4 runs (96 to 104 atoms): 1,188 to 2,237 s each on 16 vCPUs (AMD EPYC, Intel Xeon).", "r²SCAN+rVV10 force constants in VASP, 4 runs (96 to 104 atoms): 569 to 934 s each on 16 vCPUs (AMD EPYC, Intel Xeon).", "r²SCAN+rVV10 elastic constants in VASP, 6 runs (96 to 104 atoms): 644 to 1,205 s each on 16 vCPUs (AMD EPYC, Intel Xeon).", "HSE06 levels in VASP, 4 runs (96 to 104 atoms): 251 to 308 s each on 16 vCPUs (AMD EPYC).", "r²SCAN optical spectrum in VASP, 4 runs (96 to 104 atoms): 689 to 1,149 s each on 16 vCPUs (AMD EPYC, Intel Xeon)."]}